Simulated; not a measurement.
{"material": "amorphous Nb₇₆Hf₂₄ oxide", "nominal_atomic_percent": {"Hf": 7.1, "Nb": 22.49, "O": 70.41}, "how_its_cells_were_made": "The learned potential PET-MAD-S 1.6 cooled 6 melts of about 98 atoms (starting temperature 3500 to 4000 K) at 78 to 89 K/ps, with its pressure corrected to DFT's, to 45% of their starting temperature, and then to 300 K in a few ps. VASP, in r²SCAN+rVV10 without spin, then relaxed each glass's atoms and volume at 0 K. Springs kept the hot anions from pairing. So fast a quench leaves more disorder than a real glass has, and the composition may really crystallise or unmix.", "cell": "Number 6 of 6. One cell's values scatter about the glass's.", "atoms_in_the_cell": {"Hf": 7, "Nb": 22, "O": 69}, "structure": {"method": "A learned potential's quench, last relaxed in r²SCAN+rVV10 by our DFT code.", "cubic_cell_side_angstrom": 10.955, "positions_angstrom": {"Hf": [[8.4, 10.9, 7.73], [8.49, 9.34, 10.72], [9.5, 3.74, 1.94], [0.15, 8.36, 9.05], [2.03, 9.54, 6.39], [2.92, 9.72, 10.2], [8.05, 6.16, 3.63]], "Nb": [[0.29, 1.6, 10.66], [5.45, 7.49, 1.27], [7.58, 1.49, 10.33], [9.81, 7.97, 5.85], [3.87, 5.42, 4.0], [8.03, 3.22, 5.62], [5.82, 0.79, 5.86], [2.07, 7.19, 1.17], [6.55, 3.16, 2.91], [0.54, 1.88, 6.92], [10.64, 9.28, 3.14], [4.35, 9.06, 4.24], [5.14, 4.37, 10.04], [1.26, 1.71, 2.98], [0.3, 4.23, 4.68], [10.07, 5.66, 10.57], [4.58, 5.77, 7.38], [7.75, 6.34, 7.69], [5.44, 8.74, 7.94], [1.0, 5.84, 7.23], [8.83, 0.62, 2.08], [3.8, 1.89, 1.21]], "O": [[6.39, 6.94, 2.83], [3.14, 1.71, 3.02], [4.08, 9.12, 6.46], [4.42, 1.31, 6.7], [6.03, 6.91, 6.72], [0.48, 3.62, 2.84], [0.02, 6.01, 5.58], [0.65, 8.0, 7.01], [1.78, 0.53, 6.69], [9.63, 4.84, 3.81], [10.12, 0.75, 6.92], [0.54, 6.19, 9.05], [9.45, 5.77, 1.37], [0.56, 2.17, 8.84], [4.89, 4.17, 3.03], [7.6, 1.54, 6.51], [9.96, 3.1, 5.76], [3.72, 8.06, 0.26], [3.5, 6.38, 2.2], [2.7, 9.76, 4.43], [9.75, 7.69, 10.49], [1.07, 2.27, 4.83], [1.36, 8.43, 10.73], [9.2, 10.69, 3.66], [8.04, 2.41, 1.11], [4.51, 4.81, 5.73], [8.43, 2.39, 3.45], [4.68, 9.82, 9.18], [4.29, 7.33, 8.53], [1.02, 8.06, 2.48], [1.11, 5.82, 0.56], [8.51, 1.87, 8.86], [6.21, 2.33, 4.67], [8.25, 6.7, 5.66], [7.44, 10.87, 1.05], [7.53, 4.6, 2.17], [0.26, 9.21, 5.0], [9.53, 7.15, 7.69], [3.81, 4.54, 8.72], [3.74, 0.34, 0.29], [6.16, 5.26, 8.55], [1.06, 4.0, 6.81], [9.42, 7.83, 3.79], [1.94, 9.43, 8.46], [4.23, 7.19, 4.61], [8.88, 9.41, 6.36], [10.46, 1.7, 1.82], [8.65, 5.51, 9.39], [9.67, 9.75, 8.98], [2.68, 6.33, 6.87], [6.84, 8.29, 0.42], [7.13, 4.55, 4.54], [5.63, 10.44, 4.47], [5.46, 5.79, 0.25], [10.32, 3.72, 0.0], [0.88, 10.86, 2.96], [1.74, 2.12, 0.99], [4.67, 8.92, 2.42], [2.12, 4.92, 4.3], [9.5, 0.69, 10.86], [9.7, 9.67, 1.45], [3.87, 3.5, 0.25], [7.17, 8.01, 8.62], [6.16, 2.76, 10.04], [7.33, 10.69, 9.54], [6.51, 10.29, 7.06], [5.6, 1.88, 1.87], [1.22, 0.09, 10.46], [7.97, 4.41, 6.98]]}}, "density": {"method": "The volume that VASP's r²SCAN+rVV10 gave after the learned potential's quench.", "known_error": "It was 4% from the measured density (root mean square) in 45 oxide glasses and dense films.", "g_per_cm3": 5.55}, "thermal_conductivity": {"method": "Calculated by the harmonic theory of Allen and Feldman, in r²SCAN+rVV10 without spin, by our plane-wave PAW DFT code. That relaxed the cell's atoms again at its volume, to 0.003 eV/Å, and found its force constants by perturbation theory, at 500 eV and Γ. They were interpolated to 4×4×4 wavevectors, with the long-ranged forces of the Born charges. A mode's diffusivity sums its couplings to the others by the heat flux, and we gave that sum's delta function a Gaussian's standard deviation of 1.2 meV, which is four spacings of the lower half of the modes. The modes have Bose–Einstein statistics, and the structure is frozen at every temperature. Anharmonicity, the long free paths of sound waves, any electrons' heat and a film's interfaces are left out.", "known_error": "It usually reads low, and it failed its check on films. For about 55 bulk oxide glasses at room temperature, it gave a median 0.8 of the measured value, and 0.65 to 1.1 for eight in ten. About a quarter of those were measured as diffusivities, which we multiplied by our own heat capacities. For 19 oxide and nitride films the median was 0.8 too, but that range was 0.5 to 1.6, and it predicted the changes between one laboratory's films no better than assuming none. In–Zn and In–Ga–Zn oxides read 0.45 to 0.75, and no oxide of Hf or Zr could be checked. Other temperatures are nearly unchecked, and the cold values can be much lower still, as Si₃N₄'s was at 100 K.", "at_300_k_w_per_m_k": 0.825, "along_x_y_and_z_at_300_k_w_per_m_k": [0.792, 0.812, 0.87], "by_temperature_w_per_m_k": {"100 K": 0.408, "150 K": 0.567, "200 K": 0.681, "250 K": 0.764, "300 K": 0.825, "400 K": 0.904, "500 K": 0.95, "600 K": 0.978}}, "dielectric_response": {"method": "Perturbation theory in r²SCAN+rVV10 by our DFT code, on a shifted 2×2×2 mesh, with the ions' part from the harmonic modes at Γ. One soft mode can dominate that part in a cell.", "known_error": "These weren't themselves checked against measurements. In 356 oxide cells both constants were a median 2% above those of a method in VASP, whose static constant erred by about 25% against measured oxides. That one was 1.6 to 1.8 times too high for five of nine films with much La or Zr, and only 0.4 to 0.6 of the four highest measured constants, those of Nb₂O₅, SrTa₂O₆, LaLuO₃ and a bismuth borate.", "electronic_dielectric_constant": 4.71, "static_dielectric_constant": 23.6, "mean_born_charges_e": {"Hf": 5.42, "Nb": 6.16, "O": -2.51}}, "run_times": ["r²SCAN+rVV10 relaxation, perturbation theory with a field and Allen–Feldman sums in our DFT code (98 atoms): 559 s on 16 vCPUs (AMD EPYC)."]}